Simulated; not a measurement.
{"formula": "SrGa2Si2O8", "space_group": "P2_1/c", "property": "surface energy and band edges", "of": {"face": "(0 1 0)", "termination": "O (out of 3 O), with GaSiO2 at 1.60 Å, 2 O (out of 3 O) at 2.16 Å and O at 2.52 Å beneath it as cut"}, "method": {"name": "r²SCAN on a slab, with HSE06 for the band edges that are marked so", "program": "dft", "known_error": "In our tests on ten faces, ionisation energies were on average 0.4 eV off in HSE06 and 0.8 in r²SCAN, and up to 1.1 and 1.7 too low (MgO), and seven faces' affinities 0.3 and 0.4 eV off on average, and up to 0.9 and 1.2; the surface energy is untested."}, "notes": ["The cut parts groups that share a corner in the crystal, and leaves the bridging O on only one of them. Such a face may bond again in a way that wasn't found, and lie much lower.", "The band edges are the crystal's own, and leave out the face's states in the gap.", "The cut isn't flat, but goes round some atoms.", "The cut breaks 7.9 Sr–O (2.57 to 2.65 Å) and 5.3 Ga–O (1.84 to 1.85 Å) bonds per nm², for the two new faces together.", "The slab is bare and stoichiometric. A learned potential (PET-OMat) chose its cut and starting positions, from which r²SCAN relaxed it, with its middle held. A reconstruction may have been missed.", "The remaining notes are on the crystal's structure and ground state.", "The gap in r²SCAN is typically 20 to 30% too narrow, by our tests."], "caution": "Some of these results are doubtful; see the notes after them.", "values": {"surface_energy_J_per_m2": 1.07, "ionisation_energy_eV": 8.21, "electron_affinity_eV": 3.44, "ionisation_energy_hse06_eV": 9.08, "electron_affinity_hse06_eV": 3.11, "gap_at_face_eV": 3.98, "filled_surface_states_above_valence_top_eV": 0.79, "tensile_surface_stress_averaged_over_directions_N_per_m": 1.2, "outer_atoms_move_out_from_slab_middle_A": {"O": -0.66}}, "structure": {"cell": {"a": 8.406, "b": 9.512, "c": 9.01, "beta": 90.72}, "sites": [["Sr", "4e", 0.2484, 0.0865, 0.1113], ["Ga", "4e", 0.0731, 0.6902, 0.0534], ["Ga", "4e", 0.4305, 0.0747, 0.7282], ["Si", "4e", 0.0595, 0.0817, 0.7435], ["Si", "4e", 0.4463, 0.7008, 0.062], ["O", "4e", 0.0115, 0.0689, 0.3098], ["O", "4e", 0.0593, 0.6285, 0.6232], ["O", "4e", 0.0635, 0.1932, 0.6074], ["O", "4e", 0.2365, 0.0741, 0.8197], ["O", "4e", 0.2747, 0.6441, 0.0067], ["O", "4e", 0.4261, 0.1965, 0.5727], ["O", "4e", 0.4382, 0.6363, 0.6193], ["O", "4e", 0.4842, 0.0985, 0.3058]], "relaxed_in": "r²SCAN", "starting_structure": "a calculated one from the Materials Project", "slab": {"atoms": 156, "thickness_A": 28.5, "surface_cell": {"a": 8.41, "b": 9.01, "gamma": 90.7}}}, "ground_state": {"method": "r²SCAN", "program": "dft", "energy_above_hull_meV_per_atom": 0, "magnetic_order": "none"}, "notes_on_the_results": {"notes": ["Relaxing moves O atoms by up to 1.5 Å, so the values are of a face that has rearranged, and may no longer end as it was cut.", "The remaining notes are on the crystal's structure and ground state.", "Learned potentials relaxed some other structures of this formula and put them higher, and DFT didn't calculate them, so one may still be lower."]}, "run_times": {"this_property": ["The learned potential PET-OMat, first guess at the structure, which DFT may not use (52 atoms): 19 s on 4 vCPUs (AMD EPYC).", "The learned potential PET-OMat, screening and relaxations of candidate slabs, 4 runs: from 2.7 min (at most 128 atoms, 1 face) to 15 min (at most 128 atoms, 9 faces) on 16 vCPUs, summing to 32 min.", "r²SCAN relaxation in a fixed cell, 5 runs (cell with vacuum): from 53 s (104 atoms, 4 k-points, 7 steps) to 2.5 min (260 atoms, 2 k-points, 7 steps) on 16 vCPUs (AMD EPYC), summing to 7.5 min.", "r²SCAN single point, 10 runs: from 11 s (52 atoms, 3×3×3 k-mesh) to 3.6 min (260 atoms, 6 k-points, cell with vacuum) on 16 vCPUs, summing to 11 min.", "r²SCAN single point with band energies, 3 runs: from 11 s (52 atoms, 16 k-points, bands at 1 k-point) to 7.1 min (260 atoms, 6 k-points, bands at 9 k-points, cell with vacuum) on 16 vCPUs (AMD EPYC), summing to 12 min.", "r²SCAN single point with band energies (52 atoms, 8 k-points, bands at 1 k-point): 18 s on 4 vCPUs (AMD EPYC).", "HSE06 single point (52 atoms, 8 k-points): 24 s on 32 vCPUs (AMD EPYC).", "HSE06 single point, 2 runs (cell with vacuum): 2.4 min (104 atoms, 4 k-points) and 5.8 min (156 atoms, 2 k-points) on 16 vCPUs (AMD EPYC).", "Together these used 19 vCPU-hours.", "These runs were for 3 cuts of its faces together."]}}